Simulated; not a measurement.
{"formula": "C8H10N4O5", "space_group": "P-1", "property": "Bader charges", "method": {"name": "r²SCAN+rVV10, with Bader's analysis of the density", "program": "our DFT code", "known_error": "In our tests on over 100 crystals, our DFT code's and VASP's mean charges of an element differed by 0.01 e in the median, and by about 0.3 e at most, in perchlorates, where our DFT code's match a calculation with all the electrons."}, "notes": ["Sites are numbered by element in the order of the structure's list, and are given only where an element's atoms differ by 0.05 e or more.", "A Bader charge is not an oxidation state: in a salt it's usually smaller, and in an alloy it also counts how the atoms share the space.", "Our own script averages the atoms' charges, and gives any maximum of the density on a bond between two like atoms of a non-metal or metalloid to those atoms.", "The remaining notes are on the crystal's structure and ground state.", "In a crystal of molecules, the gap in r²SCAN+rVV10 was typically 35 to 45% narrower than by G₀W₀ in our tests."], "structure": {"cell": {"a": 5.438, "b": 5.935, "c": 15.514, "alpha": 98.93, "beta": 93.15, "gamma": 100}, "sites": [["C", "2i", 0.0862, 0.2244, 0.3983], ["C", "2i", 0.0866, 0.2099, 0.9247], ["C", "2i", 0.1455, -0.0015, 0.7768], ["C", "2i", 0.1723, 0.0183, 0.8668], ["C", "2i", 0.1935, 0.8156, 0.631], ["C", "2i", 0.2942, 0.8631, 0.9034], ["C", "2i", 0.3449, 0.6757, 0.7595], ["C", "2i", 0.3808, 0.6911, 0.8491], ["H", "2i", -0.0041, 0.2647, 0.5261], ["H", "2i", 0.067, 0.1192, 0.7427], ["H", "2i", 0.1337, 0.5478, 0.0708], ["H", "2i", 0.1728, 0.7382, 0.1708], ["H", "2i", 0.281, 0.6773, 0.5991], ["H", "2i", 0.2883, 0.9787, 0.6138], ["H", "2i", 0.3108, 0.2712, 0.5115], ["H", "2i", 0.3196, 0.8784, 0.9739], ["H", "2i", 0.4075, 0.5455, 0.714], ["H", "2i", 0.4769, 0.5693, 0.8757], ["O", "2i", 0.0329, 0.6806, 0.3387], ["O", "2i", 0.1863, 0.273, 1.0005], ["O", "2i", 0.2459, 0.2159, 0.3455], ["O", "2i", 0.3807, 0.759, 0.421], ["O", "2i", 0.3867, 0.7406, 0.2799], ["N", "2i", 0.0947, 0.6938, 0.1079], ["N", "2i", 0.1343, 0.2632, 0.485], ["N", "2i", 0.2315, 0.8296, 0.7256], ["N", "2i", 0.2681, 0.7264, 0.3464]], "relaxed_in": "r²SCAN+rVV10", "starting_structure": "a measured one from the Crystallography Open Database"}, "values": {"mean_charges_e": {"C": 0.57, "H": 0.28, "O": -0.85, "N": -0.78}, "charges_of_unlike_sites_e": {"C1": 1.61, "C2": 1.57, "C3": 0.48, "C4": 0.03, "C5": 0.29, "C6": 0.0, "C7": 0.51, "C8": 0.05, "H1": 0.49, "H2": 0.2, "H3": 0.5, "H4": 0.49, "H5": 0.11, "H6": 0.14, "H7": 0.49, "H8": 0.12, "H9": 0.19, "H10": 0.11, "O1": -0.59, "O2": -1.25, "O3": -1.24, "O4": -0.58, "O5": -0.58, "N1": -1.34, "N2": -1.33, "N3": -1.34, "N4": 0.89}, "mean_basin_volumes_Å3": {"C": 8.7, "H": 4.2, "O": 16.1, "N": 12.2}}, "ground_state": {"method": "r²SCAN+rVV10", "program": "our DFT code", "energy_above_hull_meV_per_atom": 308, "magnetic_order": "none"}, "run_times": {"this_property": ["Our DFT code, r²SCAN+rVV10 single point with Bader charges (54 atoms, 98 k-points): 27 s on 16 vCPUs (AMD EPYC)."]}}